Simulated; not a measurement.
{"formula": "Sr2RhAu3Ge4", "space_group": "P-4m2", "property": "relaxed structure and formation energy", "method": {"name": "r²SCAN", "program": "our DFT code", "known_error": "On alloys and other crystals with few anions or none in our tests, it missed measured formation enthalpies by 0.05 eV per atom and volumes by 1.5% on average. Its competing phases and elements may have used any of our builds. Put on one zero, their energies agreed within 0.13 meV per atom in nine of ten, but about one magnetic run in fifty ended in another state."}, "notes": ["A learned potential took the relaxation's first steps, and DFT finished it. No distortion of lower symmetry was looked for, except any that an order of spins or orbitals brings, so the crystal may be unstable against one.", "The values with spin–orbit coupling rest on a further run, with no atom moved. All the others leave it out. In our tests on six compounds, our DFT code and VASP differed by 0.01 eV per atom on average in the coupling's effect on the formation energy.", "The hull is built from a list of measured and predicted phases of these elements, in the same method. Most of those were relaxed by a learned potential and then loosely by DFT, which in a few left the potential's cell as it was.", "In our tests the cohesive energies of 22 transition metals missed by 0.4 eV per atom on average, and a compound carries its elements' errors in proportion.", "The states at the Fermi level are averaged over about 0.1 eV.", "A label such as Au1 counts that element's sites, in the structure's order.", "The formation energy is relative to fcc Sr (ferromagnetic in r²SCAN, unlike the real metal; the moments lower that metal by about 8 meV per Sr atom), fcc Rh, fcc Au and diamond Ge.", "Our list of phases has no other structure of this formula, so none was compared."], "values": {"formation_energy_eV_per_atom": -0.541, "energy_above_hull_meV_per_atom": 57, "cohesive_energy_eV_per_atom": 4.02, "band_gap_eV": 0.0, "states_at_fermi_level_per_eV_per_atom": 0.46, "unenhanced_sommerfeld_coefficient_mJ_per_K2_per_mol_of_atoms": 1.09, "density_g_per_cm3": 9.24, "volume_Å3_per_atom": 20.84, "magnetic_order": "none", "formation_energy_with_spin_orbit_eV_per_atom": -0.557, "band_gap_with_spin_orbit_eV": 0.0, "states_at_fermi_level_with_spin_orbit_per_eV_per_atom": 0.46, "dimensions_of_bonding": 3, "is_polar": false, "nearest_neighbours_Å": {"Au–Ge": 2.55, "Rh–Ge": 2.55, "Sr–Au": 3.37}, "neighbours": {"Sr": "6 Au (4 at 3.37 and 2 at 3.43 Å), 8 Ge (4 at 3.43 and 4 at 3.46 Å) and 2 Rh at 3.43 Å [1 more Ge at 3.87 Å]", "Rh": "4 Ge at 2.55 Å, 4 Au at 3.14 Å and 4 Sr at 3.43 Å", "Au1": "4 Ge at 2.55 Å, 4 Rh at 3.14 Å and 4 Sr at 3.43 Å", "Au2": "5 Ge (1 at 2.58 and 4 at 2.65 Å) and 4 Sr at 3.37 Å", "Ge1 and Ge2": "4 Au at 2.65 Å, 4 Ge at 3.14 Å and 4 Sr at 3.46 Å [distorted cuboctahedron]", "Ge3": "2 Rh at 2.55 Å, 3 Au (2 at 2.55 and 1 at 2.58 Å) and 4 Sr at 3.43 Å [1 more Sr at 3.87 Å]"}, "lowest_mixture_of_other_formulas": [{"formula": "SrAu2Ge2", "space_group": "I4/mmm", "share_of_atoms": 0.75, "formation_energy_eV_per_atom": -0.514, "structure_is_from": "the Materials Project"}, {"formula": "SrRh2Ge2", "space_group": "I4/mmm", "share_of_atoms": 0.25, "formation_energy_eV_per_atom": -0.85, "structure_is_from": "the Materials Project"}], "energy_above_that_mixture_meV_per_atom": 57}, "structure": {"cell": {"a": 4.443, "c": 10.557}, "sites": [["Sr", "2g", 0, 0.5, 0.2482], ["Rh", "1a", 0, 0, 0], ["Au", "1b", 0.5, 0.5, 0], ["Au", "2g", 0, 0.5, 0.6371], ["Ge", "1c", 0.5, 0.5, 0.5], ["Ge", "1d", 0, 0, 0.5], ["Ge", "2g", 0, 0.5, 0.8815]], "relaxed_in": "r²SCAN", "before_relaxation": {"source": "a calculated one from the Alexandria database", "space_group": "P-4m2", "cell": {"a": 4.509, "c": 10.579}, "sites": [["Sr", "2g", 0, 0.5, 0.2468], ["Rh", "1a", 0, 0, 0], ["Au", "1b", 0.5, 0.5, 0], ["Au", "2g", 0, 0.5, 0.6385], ["Ge", "1c", 0.5, 0.5, 0.5], ["Ge", "1d", 0, 0, 0.5], ["Ge", "2g", 0, 0.5, 0.8836]]}}, "notes_on_the_results": {"notes": ["No lower state came from starting with parallel or opposed spins."]}, "run_times": {"relaxation_and_ground_state": ["The learned potential PET-MAD, first guess at the structure, which DFT may not use (10 atoms): 11 s on 4 vCPUs (Intel Xeon).", "Our DFT code, r²SCAN single point, 8 runs: from 11 s (10 atoms, 144 k-points, light settings) to 63 s (20 atoms, 72 k-points, spin-polarised, light settings) on 4 vCPUs (AMD EPYC), summing to 4.0 min.", "Our DFT code, r²SCAN single point (20 atoms, 72 k-points, spin-polarised, light settings): 32 s on 16 vCPUs (AMD EPYC).", "Our DFT code, r²SCAN relaxation, 2 runs (10 atoms): 13 s (196 k-points, 6 steps) and 19 s (432 k-points, 4 steps) on 16 vCPUs (AMD EPYC).", "Our DFT code, r²SCAN single point with band energies (10 atoms, 256 k-points, bands at 121 k-points): 19 s on 16 vCPUs (AMD EPYC).", "Our DFT code, r²SCAN single point with density of states (10 atoms, 147 k-points, 1,176-point k-mesh for the density of states): 14 s on 16 vCPUs (AMD EPYC).", "Our DFT code, r²SCAN+SOC single point with density of states (10 atoms, 147 k-points, 1,176-point k-mesh for the density of states): 47 s on 16 vCPUs (AMD EPYC).", "Together these used 55 vCPU-minutes."]}}